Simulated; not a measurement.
{"formula": "Sr3Ag3In", "space_group": "C2/m", "property": "orbital make-up of the electronic states", "method": {"name": "r²SCAN, with Löwdin's projections of the states", "program": "our DFT code", "known_error": "In our tests on 61 crystals, our DFT code and VASP agreed within 0.05 eV on a centre and 1 point on a share nine times in ten, but another choice of orbitals often changes a share by 10 to 60% of itself, and typically moves a centre by 0.1 eV, or by 0.3 for an early metal's d and 0.7 for a metal's p."}, "notes": ["Our DFT code projects the states on free atoms' orbitals, made orthogonal by Löwdin's method, and our own script averages over energy, so counts and shares are approximate.", "A shell's centre is the mean energy of the middle 80% of its filled states, over all its element's atoms, and its marks are the means around their 10% and 90% points. Its count includes its share of the bonds, so a formally empty shell has one too.", "Energies are from the Fermi level, and states are counted down to −12 eV, or −17 for In 5s and In 5p. A shell may have gaps between its marks, so its centre is a mean and needn't be a level. Weight in a distant band can pull a mark far out, and the centre too.", "Densities of states are of both spins, and are converged to about 5%, except beside narrow peaks and in dips. Those at the Fermi level are averaged over about 0.1 eV, so beside a steep edge they take in its tail.", "The rest of the states lies in shells that aren't named, such as most elements' outer s, or in no orbital, as between the atoms. Most metals' empty p shells aren't projected on, so their neighbours' counts and shares take in part of that weight.", "The empty d shell of Sr is projected on for the shares, and not for the counts.", "The d shell of Sr is wide enough to take in part of the neighbours' states, so its weight at the Fermi level can be too high.", "These states are calculated without spin–orbit coupling, which would split In 5p."], "values": {"filled_shells": {"Ag 4d": {"electrons_per_atom": 9.9, "centre_eV": -4.97, "lower_mark_eV": -5.5, "upper_mark_eV": -4.4}, "In 5s": {"electrons_per_atom": 1.6, "centre_eV": -5.3, "lower_mark_eV": -7.2, "upper_mark_eV": -1.5}, "In 5p": {"electrons_per_atom": 2.8, "centre_eV": -1.87, "lower_mark_eV": -5.0, "upper_mark_eV": -0.2}}, "states_at_the_fermi_level_per_eV_per_atom": 0.6, "mean_states_per_eV_per_atom_in_ranges_from_the_fermi_level": {"−1.5 to 0 eV": 0.42, "−0.3 to 0 eV": 0.59, "0 to 0.3 eV": 0.62, "0 to 1.5 eV": 0.74}, "shares_at_the_fermi_level_percent": {"Sr 4d": 44, "In 5p": 25, "Ag 4d": 3, "In 5s": 1, "the rest": 26}, "states_at_the_fermi_level_per_eV_per_atom_of_its_element": {"Sr 4d": 0.63, "Ag 4d": 0.039, "In 5s": 0.052, "In 5p": 1.07}}, "structure": {"cell": {"a": 12.192, "b": 4.644, "c": 15.931, "beta": 109.84}, "sites": [["Sr", "4i", 0.0246, 0, 0.3831], ["Sr", "4i", 0.1056, 0, 0.9229], ["Sr", "4i", 0.2432, 0, 0.2326], ["Ag", "4i", 0.3747, 0, 0.4605], ["Ag", "4i", 0.3983, 0, 0.9221], ["Ag", "4i", 0.462, 0, 0.7661], ["In", "4i", 0.2576, 0, 0.5952]], "relaxed_in": "r²SCAN", "starting_structure": "a calculated one from the Alexandria database"}, "ground_state": {"method": "r²SCAN", "program": "our DFT code", "energy_above_hull_meV_per_atom": 37, "magnetic_order": "none"}, "notes_on_the_results": {"notes": ["Within 1.5 eV of the Fermi level the density of states, per eV and atom and averaged over about 0.1 eV, is highest (0.87) at +0.90 eV. Within 1.5 eV of the Fermi level it is lowest (0.30) at the lower end of that range."]}, "run_times": {"this_property": ["Our DFT code, r²SCAN single point with density of states, 2 runs (14 atoms, 8×8×8 k-mesh, 15×15×15 k-mesh for the density of states): 4.2 to 4.8 min each on 16 vCPUs (AMD EPYC).", "Of these, the runs added for the analysis of the shells (methods run: r²SCAN) used 77 vCPU-minutes.", "Of these, the runs added for the analysis of the Fermi level (methods run: r²SCAN) used 68 vCPU-minutes.", "A calculation may also rest on runs that weren't added for it."]}}